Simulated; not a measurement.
{"formula": "MgZn3O4", "space_group": "Cm", "property": "point defect", "of": {"defect": "Li on Mg's site"}, "method": {"name": "r²SCAN supercell at one k-point, searched from several starting structures in PBEsol, corrected for its size, and set against HSE06's band edges", "program": "VASP 6.6.1, with our DFT code for the band edges and the permittivity, and pydefect 0.10.1 for the correction", "known_error": "Twenty-four acceptors' levels were 0.26 eV from measured ones on average, and mostly too deep, and localised holes were up to 0.8 eV too deep; formation energies were 0.5 eV off for Schottky and Frenkel pairs, nearly all in halides, and a like calculation of neutral oxygen vacancies was 0.8 eV off."}, "notes": ["Charges from +1 to −1 were calculated, in a supercell of 72 atoms whose images lie 9.8 Å apart. There, at one mean-value k-point, away from Γ, VASP relaxed eight defect structures with PBEsol, and then, with r²SCAN, the best at each charge that the defect held. A relaxation stops, often at its first step in the second functional, once it is predicted to gain under 4 meV more in the first or 8 meV in the second, and that gain is counted. One that runs out of steps may have up to 50 meV left. The size correction (after Kumagai and Oba) uses a static permittivity of 7.6 to 8.6 by axis.", "The remaining notes are on the crystal's structure and ground state.", "The gap of an oxide of Zn, Cd, In or tetravalent Sn in r²SCAN is often half the real one."], "caution": "Some of these results are doubtful; see the notes after them.", "structure": {"cell": {"a": 11.784, "b": 3.25, "c": 5.609, "beta": 118.43}, "sites": [["Mg", "2a", 0, 0, 0], ["Zn", "2a", 0.2474, 0, 0.9094], ["Zn", "2a", 0.4985, 0, 0.495], ["Zn", "2a", 0.7481, 0, 0.4147], ["O", "2a", 0.0565, 0, 0.7219], ["O", "2a", 0.3064, 0, 0.3042], ["O", "2a", 0.5571, 0, 0.2204], ["O", "2a", 0.8096, 0, 0.8084]], "relaxed_in": "r²SCAN", "starting_structure": "a calculated one from the Materials Project"}, "values": {"host_band_gap_eV": 3.08, "stable_charges": [0, -1], "further_charges_may_be_stable": true, "transition_levels": [{"charges": "0/-1", "above_valence_band_eV": 0.69, "below_conduction_band_eV": 2.39, "kind": "hole localised at the defect"}], "formation_energy_with_fermi_level_at_valence_band_top_eV": {"0": 1.5, "-1": 2.19}, "formation_energy_with_fermi_level_in_mid_gap_eV": 0.66, "growth_for_these_energies": {"favours_the_defect": "most", "chemical_potentials_from_elements_at_0_K_eV": {"Li": -2.47, "Mg": -4.85}, "in_equilibrium_with": ["the phases into which the crystal would decompose, in its place", "O₂ gas at 1000 K and 1 bar", "solid ZnO from the Materials Project", "solid Li₁₀Zn₄O₉ from the Materials Project"]}, "unpaired_electrons": {"0": 1, "-1": 0}}, "ground_state": {"method": "r²SCAN", "program": "our DFT code", "energy_above_hull_meV_per_atom": 25, "magnetic_order": "none"}, "notes_on_the_results": {"notes": ["Aligned by the mean electrostatic potential, HSE06's valence-band top lies 0.92 eV below r²SCAN's, and its conduction-band bottom 0.34 eV above r²SCAN's, whose gap is 1.81 eV with the supercell's settings. Unless it is said below, a deep level stays put while those edges move, so its depth changes by that edge's shift.", "At the level (0/−1) the hole is localised on a single O (one with 1 Li and 3 Zn neighbours). Its energy is taken from the orbital that it empties, in the distorted cell with that orbital filled, since r²SCAN would spread it out, and moves with the valence-band top from r²SCAN to HSE06. In our tests holes that spread this far over their neighbours came out 0.2 to 0.3 eV too deep in a cell of the usual size. It isn't known whether the defect can turn positive, since no starting structure put a second hole into the first one's distortion.", "At a charge of −1, it has 4 O at 1.97 Å, where Mg had 4 O at 1.96 Å. At a charge of 0 the defect has the localised hole. 51% of its orbital is on one O, with 6% on one Zn nearby. The O's 3 bonds to Zn, of 1.93 Å, lengthen by 0.04 Å, and its bond to Li, of 1.97 Å, lengthens by 0.37 Å. The O moves 0.19 Å relative to those neighbours.", "These energies put the crystal 25 meV per atom above its competing phases of other formulas, which is within the functional's error, so it is taken as level with them, which narrows the chemical potentials' range or fixes them.", "The following capture's numbers are only for information, and aren't settled, since the carrier is loosely trapped, and in GaN such a one's emission came out 0.8 eV too low. At a charge of 0 the defect can capture an electron from the conduction-band bottom, which frees 2.39 eV. The atoms then move, by 1.6 amu^½ Å in mass-weighted distance, and give 0.63 eV to phonons, so the emission peaks at 1.75 eV. Of that relaxation, 0.26 eV is the correction for the cell's size, mostly for the ions' polarisation beyond it. The motion and its forces are only those within the cell. By the forces that set off that motion, the phonons' mean energy is 52 meV, and so the Huang–Rhys factor is 12. That makes the band 0.43 eV wide at half its height in the cold, and 0.49 eV at 300 K. The two states' parabolas cross 1.2 eV up, which is the classical barrier to capture without light. Any error in HSE06's gap passes into these energies.", "With the Fermi level at the valence-band top, the formation energy is 2.71 eV at a charge of +1. By these runs that charge is never stable, and in a larger cell the defect may not keep it.", "O₂ is taken as no richer than at 1000 K and 1 bar, and all else is at 0 K. With the Fermi level less than 0.88 eV below the conduction-band bottom its energy is below zero, so it would form until it had pushed the Fermi level back.", "Only the nearest neighbours are listed, so longer bonds may be left out. HSE06 often makes so wide a gap too narrow, by a few tenths of an eV or, in the widest, by over 2 eV, so levels may lie further from one edge or both than is given, and one just inside the true gap may be missed. The edges' error also passes into the formation energies of charged states, and of those with a shallow or localised carrier."]}, "run_times": {"this_property": ["Our DFT code, r²SCAN single point (8 atoms, 96 k-points): 5 s on 4 vCPUs (AMD EPYC 9R45).", "Our DFT code, HSE06 single point with band energies (8 atoms, 108 k-points, bands at 1 k-point): 26 s on 16 vCPUs (AMD EPYC).", "Our DFT code, r²SCAN single point with band energies (8 atoms, 225 k-points, bands at 4 k-points): 7 s on 4 vCPUs (Intel Xeon 6975P-C).", "Our DFT code, r²SCAN DFPT Γ-point phonons, permittivity and Born charges with their ground state (8 atoms, 160 k-points, further k-points of its own for the field's response): 1.8 min on 4 vCPUs (AMD EPYC 9R45).", "pydefect, finite-size charge corrections, 11 runs: 2 to 4 s each on 4 vCPUs (AMD EPYC), summing to 31 s.", "Its runs, timed or not, include those on the perfect crystal, and any on an element, but not those behind its hull of competing phases."]}}